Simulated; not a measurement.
{"formula": "Nb2Pd5Pt5", "space_group": "C2/m", "property": "electric field gradients and quadrupole couplings", "method": {"name": "r²SCAN", "program": "our DFT code", "known_error": "These runs use's own PAW data, which differ from the ground state's."}, "notes": ["The gradients are for atoms at rest. Vzz is the tensor's principal value of largest size. A coupling is the size of eQVzz/h, for the isotope's tabulated quadrupole moment Q (Stone, IAEA, INDC(NDS)-0833, 2021). A site's number counts its element's sites in the structure's order.", "Spin–orbit coupling is left out, which can move the gradients at and beside Pt. In our tests it moved some heavy elements' by next to nothing, and Bi's in Bi₂Se₃ by over half."], "caution": "Some of these results are doubtful; see the notes after them.", "structure": {"cell": {"a": 11.769, "b": 3.926, "c": 8.855, "beta": 115.78}, "sites": [["Nb", "4i", 0.0854, 0, 0.7544], ["Pd", "2a", 0, 0, 0], ["Pd", "4i", 0.1651, 0, 0.5017], ["Pd", "4i", 0.2544, 0, 0.2538], ["Pt", "2d", 0, 0.5, 0.5], ["Pt", "4i", 0.3327, 0, 0.9983], ["Pt", "4i", 0.4242, 0, 0.7493]], "relaxed_in": "r²SCAN", "starting_structure": "a calculated one from the Alexandria database"}, "values": {"sites": {"Nb": {"Vzz_1e21_V_per_m2": 3.06, "asymmetry": 0.07, "isotope": "93Nb", "quadrupole_coupling_size_MHz": 23.7, "highest_NQR_line_MHz": 3.95}, "Pd1": {"Vzz_1e21_V_per_m2": 7.39, "asymmetry": 0.08, "isotope": "105Pd", "quadrupole_coupling_size_MHz": 118, "highest_NQR_line_MHz": 35.3}, "Pd2": {"Vzz_1e21_V_per_m2": -4.51, "asymmetry": 0.93, "isotope": "105Pd", "quadrupole_coupling_size_MHz": 72.0, "highest_NQR_line_MHz": 19.3}, "Pd3": {"Vzz_1e21_V_per_m2": -5.64, "asymmetry": 0.07, "isotope": "105Pd", "quadrupole_coupling_size_MHz": 90.1, "highest_NQR_line_MHz": 27.0}, "Pt1": {"Vzz_1e21_V_per_m2": -16.5, "asymmetry": 0.1, "Vzz_axis": "along a"}, "Pt2": {"Vzz_1e21_V_per_m2": -3.47, "asymmetry": 0.78, "Vzz_axis": "along a"}, "Pt3": {"Vzz_1e21_V_per_m2": -10.8, "asymmetry": 0.02, "Vzz_axis": "at 40° to its shortest bond (to Pt)"}}}, "ground_state": {"method": "r²SCAN", "program": "our DFT code", "energy_above_hull_meV_per_atom": 0, "magnetic_order": "none"}, "notes_on_the_results": {"notes": ["By Löwdin's projections in our DFT code, Pt1's d orbitals hold 8.95 electrons, and dxy + dx²−y² − (dxz + dyz)/2 − dz² is −0.07, with z along the axis of Vzz; Pt2's d orbitals hold 8.93 electrons, and dxy + dx²−y² − (dxz + dyz)/2 − dz² is −0.01, with z along the axis of Vzz; Pt3's d orbitals hold 8.97 electrons, and dxy + dx²−y² − (dxz + dyz)/2 − dz² is −0.04, with z along the axis of Vzz. These counts move charge from anions to cations, so they compare only between sites with like neighbours, and to about 0.03 electron. A positive imbalance makes Vzz more positive, but uneven p orbitals, which aren't counted, often outweigh it.", "The gradient at Pd1, Pd2, Pd3, Pt1, Pt2 and Pt3 is what is left of large parts that cancel. In our repeats of gradients over 0.3 × 10²¹ V/m² that passed our other checks, our DFT code's and VASP's sizes differed by over a quarter at 3 of 36 sites of Pd.", "At Nb, Pd1, Pd2 and Pd3, a coarser mesh of k-points may change the gradient by up to a quarter, or by 0.04 × 10²¹ V/m² where it is small.", "We haven't compared a gradient at Pt1, Pt2 and Pt3 with measurement, so the known error doesn't cover it.", "Where the asymmetry is near 1, Vzz's sign and axis say little."]}, "run_times": {"this_property": ["Our DFT code, r²SCAN single point with electric field gradients (12 atoms, 1,152 k-points): 33 s on 16 vCPUs (Intel Xeon).", "Our DFT code, r²SCAN single point with electric field gradients on a coarser k-mesh as a check (12 atoms, 525 k-points): 1.7 min on 4 vCPUs (Intel Xeon).", "Our DFT code, r²SCAN single point (12 atoms, 525 k-points): 30 s on 16 vCPUs (AMD EPYC).", "Together these used 24 vCPU-minutes."]}}